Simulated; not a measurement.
{"property": "capture of carriers at a defect's level", "host": "α-quartz SiO₂", "formula": "SiO2", "space_group": "P3_221", "defect": "C on a site of O next to an interstitial F", "symbol": "C_O–F_i", "level": "(+3/+2)", "method": "Every value is calculated by DFT, and not measured, in our plane-wave PAW DFT code. Each is under its method's name: the screened hybrid HSE06; DD-r²SCAN, which is r²SCAN with a share of 1/ε∞ = 0.417 of unscreened exact exchange; the middle-range hybrid HISS; or plain r²SCAN, whose gap is too narrow. The cell has 144 sites, on r²SCAN's lattice, with one mean-value k-point and smooth cutoffs centred on 510 eV (HSE06 and HISS) and 570 eV (DD-r²SCAN and r²SCAN). Each charge's start came from a search of many sites, shapes and spins in r²SCAN and HSE06, on an earlier build. HSE06 relaxed those starts. To find two states that a downhill path joins, one charge's structure is then given the other charge and relaxed. Each method relaxed both states at those spins, and followed each along the line through the minima, with closed shells kept unpolarised. Lower electronic states were searched for at both minima's structures, and not at the other points. The points take a looser SCF tolerance than the default, which moved a test's energy by under 0.2 meV. Where the carrier leaves its orbital on the defect, the difference of the two curves is extended as a straight line. Levels have Kumagai and Oba's correction (Phys. Rev. B 89, 195205), and count from that method's own band edges. The ions beyond the cell are added, as a second vibration that a point charge displaces, to the relaxation energies, Huang–Rhys factors, light, barriers and cross-sections. Cross-sections follow Alkauskas, Yan and Van de Walle (Phys. Rev. B 90, 075202), on each method's anharmonic curves. All take HSE06's electron–phonon coupling with the bands within 26 meV of the edge, uncorrected for the cell's charge, and a point charge's Sommerfeld factor at HSE06's harmonic mean mass. That analysis is by our own code. There is no spin–orbit coupling, dispersion term, vibrational entropy or narrowing of the gap by vibrations.", "lab_check": {"result": "This kind missed most of the marks that were set before it was compared with measurements. Only its levels passed. The figures are HSE06's, mostly for Si, Ge and GaN, and no gate oxide or silicon nitride was checked.", "levels": "Passed in HSE06 and DD-r²SCAN, and missed in the other two. 55 of 57 were found, and missed by 0.13 eV on average (10% of the gap), and by up to 0.67. DD-r²SCAN's missed by 0.13, HISS's by 0.18 and r²SCAN's by 0.28. Differences within a host missed by 0.14 eV, which is 90% of their mean size, though those over 0.2 eV had the right sign in 93% of pairs. The only three in oxides (Ga₂O₃ and ZnO) were all about 0.4 eV too shallow (34 to 71% of their depth). HSE06's gaps of GaN and AlN are 8% too narrow, and the other hybrids' 5 to 16% too wide. Oxides' gaps may be further off.", "relaxation_energies": "Missed. 20 were too large by 0.17 eV on average (53% of the measured mean), as an offset and not a factor, and the other hybrids' were larger still. In GaN about 0.07 eV of that comes from how the measured ones are defined. Changes within a host were good to 28%, and those over 0.1 eV had the right sign in 96% of pairs. Ten phonon energies were 37% too low, largely as they leave out the ions beyond the cell.", "light": "Missed. All 16 energies were too low, by 0.45 eV on average (17%; DD-r²SCAN's missed by 12% and HISS's by 11%) and by up to 1.3 in ZnO, though changes over 0.2 eV within a host all had the right sign. Ten widths in GaN were within 11% on average, but their order was unreliable.", "cross_sections": "Missed badly. 30 of 44 got a value. The 16 that release under three times their relaxation energy were off by a median factor of 10, and by up to 10⁵. The other 14 were off by a median factor of about 6,000, and by up to 10¹⁰ or more, nearly all too low, as were all 7 at attractive centres.", "barriers": "Missed. The cross-sections' own had a value for only 11, which missed by 0.02 eV on average, or as much as their size. Of the 16 classical barriers on the curves, 8 were under 0.1 eV, and the rest were 0.12 to 2.3 eV. So a high barrier or a small cross-section here doesn't show that the real capture is slow."}, "known_error": "A random sample, of 69 levels of 25 defects, was repeated in HSE06 in a cell about twice as large, at one k-point. In gaps over 2 eV the levels moved by 0.3% of the gap on average, the relaxation energies by 1.5% of their mean and the barriers by 5% of theirs. In narrower gaps those were 1.3%, 7% and 27%, the last mostly in a few cases. Cross-sections typically moved under twofold, but at worst by over 10⁵ (in Ge). By the later, fuller set of those repeats, about one in nine distances between the minima, and one in seven Huang–Rhys factors, moved by 10% or more. Searching 26 crossings in all coordinates changed their barriers by about 20% of their mean, and lowered 5 by over 0.1 eV. In a small cell, VASP's HSE06 repeated 172 sums of the two relaxation energies to 0.3% of their mean in the wider gaps, and to 0.5% in the narrower. In one more it ended in another electronic state, and was 55% higher. A barrier that rests on an extended curve is rough. Searching 61 defects again, with three times the random moves, found a lower state at 7 of their 183 stable charges (4%).", "definitions": "Q is the mass-weighted distance along the straight line from the higher charge's minimum (x = 0) to the lower's (x = 1). A charge's relaxation energy is its energy at the other's structure above its own minimum. Its phonon energy is from the cell's curvature along Q about that minimum, and its Huang–Rhys factor counts the phonons in its relaxation. A barrier on the curves is the least classical energy at which the two states meet, with the carrier at its band's edge. Tunnelling or a crossing off the line can make a real activation energy far lower, and a repulsive centre's field adds to it. Marcus's is (released − λ)²/4λ, for the mean relaxation energy λ, where the two are within twofold. A capture is inverted if it releases more than the final charge's relaxation energy. Light's energies are vertical ones, between the level and that band's edge. They're given where they lie in the gap and both charges keep the carrier on the defect, and don't show that it glows. A width is at half height, for a Gaussian. It takes one vibration along the line for all those in the cell, and so is narrower than they would give wherever soft and stiff ones both take part. A cross-section is for direct capture by many phonons alone, into one final structure, and is the coefficient over √(3kT/m), with the density-of-states mass. It leaves out capture through excited or hydrogen-like states, other vibrations, Auger capture and light, so a real one can be far larger. The carrier is taken to be in its band, though many oxides trap holes by themselves. A host's atom between the sites, with an empty site beside it, has sometimes just swung aside by about 1 Å, with its bonds whole. A small v is a vacancy.", "notes_with_values_in_HSE06_unless_they_name_another_method": ["Some of these results are doubtful; see the notes after them."], "band_gap_eV": {"HSE06": 7.82, "DD-r²SCAN": 10.58, "HISS": 8.97, "r²SCAN": 6.61}, "level_above_valence_band_eV": {"HSE06": 1.53, "DD-r²SCAN": 2.92, "HISS": 2.02, "r²SCAN": 0.59}, "distance_between_the_minima_u½Å": {"HSE06": 9.97, "DD-r²SCAN": 10.47, "HISS": 10.33, "r²SCAN": 9.91}, "longest_move_of_an_atom_Å": {"HSE06": 0.97, "DD-r²SCAN": 1.03, "HISS": 1.01, "r²SCAN": 0.95}, "part_of_each_relaxation_energy_from_ions_beyond_the_cell_eV": 0.33, "states": [{"charge": 3, "net_spin_μB": 0, "structure_in_HSE06": "One O lies between the sites, with 1 C at 1.11 Å, 4 O at 2.43 to 3.12 Å, 1 F at 2.56 Å and 2 Si at 2.81 to 2.99 Å. One Si lies between the sites, with 3 O at 1.54 to 1.71 Å, 1 F at 1.67 Å and 1 Si at 2.46 Å. One F lies 0.82 Å from a 2-fold site of O, with 2 Si at 1.67 to 1.86 Å. One C lies 0.77 Å from a 2-fold site of O, with 1 O at 1.11 Å and 1 Si at 1.96 Å. A 4-fold site of Si is empty, 1.65 Å from the O, 1.30 Å from the Si and 1.71 Å from the F.", "relaxation_energy_eV": {"HSE06": 2.96, "DD-r²SCAN": 3.36, "HISS": 3.25, "r²SCAN": 2.41}, "phonon_energy_meV": {"HSE06": 63, "DD-r²SCAN": 64, "HISS": 63, "r²SCAN": 61}, "Huang_Rhys_factor": {"HSE06": 45.0, "DD-r²SCAN": 50.0, "HISS": 49.0, "r²SCAN": 37.0}}, {"charge": 2, "net_spin_μB": 1, "structure_in_HSE06": "One F lies 0.36 Å from a 2-fold site of O, with 2 Si at 1.67 to 1.80 Å. One C lies 0.61 Å from a 2-fold site of O, with 1 O at 1.22 Å and 1 Si at 1.90 Å. Those two atoms are 3.22 Å apart. Of the host's other atoms, these have drawn apart: O–Si from 1.62 to 2.81 Å.", "relaxation_energy_eV": {"HSE06": 3.14, "DD-r²SCAN": 3.38, "HISS": 3.35, "r²SCAN": 3.02}, "phonon_energy_meV": {"HSE06": 41, "DD-r²SCAN": 42, "HISS": 41, "r²SCAN": 41}, "Huang_Rhys_factor": {"HSE06": 71.0, "DD-r²SCAN": 76.0, "HISS": 76.0, "r²SCAN": 69.0}}], "electron_capture": {"reaction": "C_O–F_i(+3) + e⁻ → C_O–F_i(+2)", "centre": "attractive", "energy_released_eV": {"HSE06": 6.29, "DD-r²SCAN": 7.66, "HISS": 6.95, "r²SCAN": 6.02}, "barrier_on_the_curves_eV": {"HSE06": "over 2.5", "DD-r²SCAN": "over 2.5", "HISS": "over 2.5", "r²SCAN": "not found, as too few points count"}, "Marcus's_barrier_eV": {"HSE06": 0.86, "DD-r²SCAN": 1.37, "HISS": 1.01, "r²SCAN": 1.0}, "emitted_light_eV": {"HSE06": 3.15, "DD-r²SCAN": 4.29, "HISS": 3.6, "r²SCAN": 3.0}, "its_width_at_0_K_eV": {"HSE06": 0.5, "DD-r²SCAN": 0.51, "HISS": 0.5}, "doubts_on_the_cross_section": "An attractive centre often captures much faster through its hydrogen-like states.", "direct_multiphonon_cross_section_at_300_K_cm²": {"HSE06": "under 1e-24", "DD-r²SCAN": "under 1e-24", "HISS": "under 1e-24"}, "in_HSE06": {"coupling_eV_per_u½Å": 0.035, "coupling_taken_at": "C_O–F_i(+2)", "Sommerfeld_factor_at_300_K": 76.0}}, "hole_capture": {"reaction": "C_O–F_i(+2) + h⁺ → C_O–F_i(+3)", "centre": "repulsive", "energy_released_eV": {"HSE06": 1.53, "DD-r²SCAN": 2.92, "HISS": 2.02, "r²SCAN": 0.59}, "barrier_on_the_curves_eV": {"DD-r²SCAN": 0.07}, "Marcus's_barrier_eV": {"HSE06": 0.19, "DD-r²SCAN": 0.01, "HISS": 0.12, "r²SCAN": 0.42}, "absorbed_light_that_frees_the_carrier_eV": {"HSE06": 4.67, "DD-r²SCAN": 6.29, "HISS": 5.37, "r²SCAN": 3.61}, "doubts_on_the_cross_section": "In HSE06, DD-r²SCAN and HISS the curves cross close to the minimum at which the coupling was taken, where a coupling that is linear in the move vanishes, so the cross-section may be off tenfold or more, mostly by being too small. A point charge overstates the repulsion of so heavy or weakly screened a carrier.", "direct_multiphonon_cross_section_at_300_K_cm²": {"HSE06": "under 1e-24", "DD-r²SCAN": "under 1e-24", "HISS": "under 1e-24", "r²SCAN": "under 1e-24"}, "in_HSE06": {"coupling_eV_per_u½Å": 0.0087, "coupling_taken_at": "C_O–F_i(+2)", "Sommerfeld_factor_at_300_K": 9.7e-17}}, "agreement_between_methods": {"the_level_lies": {"in the gap's lower half": "HSE06, DD-r²SCAN, HISS and r²SCAN"}, "the_lower_barrier_on_the_curves_is": {"the hole's": "HSE06, DD-r²SCAN and HISS"}, "the_electron's_capture_is": {"inverted": "HSE06, DD-r²SCAN, HISS and r²SCAN"}, "the_hole's_capture_is": {"not inverted": "HSE06, DD-r²SCAN, HISS and r²SCAN"}, "range_of_λ_among_the_hybrids_as_percent_of_its_mean": 10}, "atoms_in_HSE06": {"orbital_that_takes_the_carrier": "By Löwdin's projections at x = 0.44 and one k-point, which can make like atoms differ, it has 62% on C1 (mostly p), 23% on O1 (mostly p) and 5% on O5 (mostly p), and 0% on the half of the atoms that is furthest from the defect.", "bonds_and_near_distances_that_change_most_Å_from_+3_to_+2": ["Si1–O4 1.714 → 3.424", "O1–Si1 2.807 → 1.699", "Si4–Si1 2.456 → 3.036", "Si4–O4 1.813 → 1.596", "Si5–O4 1.785 → 1.625", "O1–C1 1.107 → 1.220"], "columns": "atom | place at x = 0, in Å from the defect's middle | move to x = 1, in Å | moments at x = 0 and 1, in μB | Bader charges likewise", "nearest_atoms": ["Si1 | 0.34 -0.77 1.40 | -0.24 0.45 -0.63 | 0.00 0.03 | 3.33 3.34", "O1 | 0.28 0.84 -0.90 | -0.40 0.17 0.65 | 0.00 0.17 | -1.11 -1.37", "F1 | 0.14 -1.57 -0.06 | -0.16 0.17 -0.45 | 0.00 0.00 | -0.89 -0.89", "C1 | -0.64 1.47 -0.92 | -0.57 0.12 0.69 | 0.00 0.62 | 1.08 0.53", "O2 | -1.11 -0.46 1.80 | 0.00 -0.10 -0.11 | 0.00 0.00 | -1.66 -1.66", "O3 | 1.46 0.34 1.17 | 0.11 -0.54 0.04 | 0.00 0.00 | -1.63 -1.65", "O4 | 1.35 -1.50 2.57 | 0.72 -0.31 0.57 | 0.00 0.00 | -1.68 -1.67", "Si2 | 1.16 -2.49 -1.31 | -0.06 0.00 -0.10 | 0.00 0.00 | 3.33 3.34", "Si3 | -2.14 2.35 -1.80 | 0.05 0.04 0.10 | 0.00 0.08 | 3.31 3.29", "O5 | -1.06 2.90 -2.82 | 0.20 -0.10 0.19 | 0.00 0.03 | -1.64 -1.66", "Si4 | 2.56 -0.19 2.27 | 0.06 -0.29 0.19 | 0.00 0.00 | 3.32 3.35", "Si5 | 0.66 -2.25 4.04 | 0.22 -0.03 0.11 | 0.00 0.00 | 3.33 3.35"]}, "curves_in_HSE06": {"columns": "x | Q in u½Å | the cell's energy in eV above its own minimum, of C_O–F_i(+3) | of C_O–F_i(+2). Brackets mark a point that the curve leaves out, as one charge's electrons are changing their state there or before it, and a dash one that wasn't obtained.", "points": ["-0.20 | -2.02 | 2.667 | 6.066", "-0.16 | -1.60 | 1.452 | 4.752", "-0.11 | -1.14 | 0.628 | 3.802", "-0.08 | -0.81 | 0.286 | 3.362", "0.00 | 0.00 | 0.000 | 2.805", "0.11 | 1.11 | 0.305 | 2.673", "0.22 | 2.22 | 0.914 | 2.754", "0.33 | 3.32 | 1.540 | 2.761", "0.44 | 4.43 | 2.022 | 2.553", "0.56 | 5.54 | 2.286 | 2.098", "0.67 | 6.65 | 2.354 | 1.458", "0.78 | 7.76 | 2.330 | 0.774", "0.89 | 8.86 | 2.365 | 0.224", "1.00 | 9.97 | 2.627 | 0.000", "1.09 | 10.88 | 3.128 | 0.185", "1.16 | 11.58 | 3.754 | 0.619", "1.24 | 12.34 | (4.714) | 1.416", "1.31 | 13.11 | (6.035) | 2.613"]}, "host_crystal": {"primitive_cell_Å": ["4.9192 0.0000 0.0000", "-2.4596 4.2602 0.0000", "0.0000 0.0000 5.4160"], "supercell_matrix": [[-2, 1, 0], [-2, -3, 0], [2, 1, 2]], "nearest_image_Å": 13, "means_over_directions_in_r²SCAN": {"optical_permittivity": 2.4, "static_permittivity": 4.5, "mean_longitudinal_optical_phonon_meV": 124}, "masses_of_one_band_and_valley_in_HSE06": {"electron": {"density_of_states": 0.49, "harmonic_mean": 0.49}, "hole": {"density_of_states": 4.2, "harmonic_mean": 3.0}}}, "notes_on_the_results": {"notes_with_values_in_HSE06_unless_they_name_another_method": ["The search for starts, in HSE06 or r²SCAN, met a state well under its own lowest C_O–F_i(+3), at this charge or another, in which the host had rearranged further or another defect had formed. That state wasn't taken as a start.", "At the other charge's structure C_O–F_i(+3) has a lower electronic state than the one whose values are given: by 0.15 eV in r²SCAN (net spin 0 μB).", "The search for starts, in HSE06 or r²SCAN, met a state well under its own lowest C_O–F_i(+2), at this charge or another, in which the host had rearranged further or another defect had formed. That state wasn't taken as a start.", "In C_O–F_i(+2) an atom has taken another's site.", "In HSE06, DD-r²SCAN, HISS and r²SCAN the charge correction of C_O–F_i(+3) is large or fits poorly, so the level is less sure.", "In HSE06 and HISS the bound on the electron's barrier holds only on this straight line. Two parabolas with the mean relaxation energy would cross at under half that height, so a bent path may be far lower.", "In HSE06, DD-r²SCAN, HISS and r²SCAN a curve has a hump between the minima, so the straight line is a poor path, and its barriers, phonon energies and cross-sections may be far off.", "In r²SCAN the curves leave out one or more points at or between the minima, from where the energy or slope breaks from their trend, so barriers beyond that are less sure.", "A level that involves a strongly relaxed state can depend on the cell. "]}, "run_times": ["HSE06 relaxation and search for lower electronic states in our DFT code, 3 runs (145 atoms): 22 to 31 s each on one H100.", "HSE06 in our DFT code: both charges' relaxations, the points of both curves, and the searches for lower electronic states (145 atoms): 203 s on one H100.", "HSE06 relaxation of the perfect supercell, and band edges in the primitive cell, in our DFT code (144 atoms): 15 s on one H200.", "HSE06 electron–phonon couplings with the band edges in our DFT code (145 atoms): 106 s on one H100.", "DD-r²SCAN in our DFT code: both charges' relaxations, the points of both curves, and the searches for lower electronic states (145 atoms): 304 s on one H100.", "DD-r²SCAN relaxation of the perfect supercell, and band edges in the primitive cell, in our DFT code (144 atoms): 16 s on one H200.", "HISS in our DFT code: both charges' relaxations, the points of both curves, and the searches for lower electronic states (145 atoms): 416 s on one H100.", "HISS relaxation of the perfect supercell, and band edges in the primitive cell, in our DFT code (144 atoms): 24 s on one H200.", "r²SCAN in our DFT code: both charges' relaxations, the points of both curves, and the searches for lower electronic states (145 atoms): 898 s on 32 vCPUs (AMD EPYC 9755).", "r²SCAN relaxation of the perfect supercell, and band edges in the primitive cell, in our DFT code (144 atoms): 10 s on 32 vCPUs (AMD EPYC)."]}